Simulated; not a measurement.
{"title": "Dissociative adsorption, on bare amorphous InGaZnO₄: WF₆ dissociates at its bond to F", "sort": "dissociative adsorption", "process": "Steps of this sort occur in chemical vapour and atomic layer deposition. These molecules and this surface are one of many combinations that were calculated for comparison, and need not be a working process.", "equation": "WF₆ → WF₅* + F*", "notation": "A star marks what is bound to the surface.", "surface": "bare amorphous InGaZnO₄", "molecules": ["WF₆, tungsten hexafluoride"], "series": [{"series": "on several surfaces: WF₆ dissociates at its bond to F", "what_changes": "the surface", "here": "bare amorphous InGaZnO₄"}], "method": {"slab": "The slab was cut from a glass that the learned potential PET-MAD-S 1.6 quenched from the melt, and that r²SCAN+rVV10 relaxed to zero stress. Its lower part is held, and carries three split water molecules. That potential placed the water, and annealed the slab, and r²SCAN+rVV10 then chose among several forms. This is one patch of 1.2 nm² of one glass, whose sites differ from each other and from other patches'. For this record DFT relaxed all but the 49 held atoms of the slab's 93 (Ga₁₂In₁₂Zn₁₂H₆O₅₁), in a periodic cell of 10.83 by 10.76 Å at 88° (1.16 nm²) that is 27.5 Å high. Any DFT that went into making the slab beforehand, as for its lattice constants, was done in our DFT code, another plane-wave PAW code.", "dft": "Plane-wave PAW DFT in VASP 6.6.1, with a cutoff of 500 eV, the Γ point alone, Gaussian smearing of 0.01 eV and a dipole correction. Each gas is one molecule in a box, at the same cutoff. The PAW datasets are VASP's F_GW_new, Ga_d, H_GW, In_d, O_GW_new, W_sv_GW and Zn_GW, whose projectors are applied in real space on slabs. Structures were converged on r²SCAN+rVV10's own forces, to 0.03 eV/Å unless a doubt says otherwise, by our optimiser, in which a learned potential only chooses the next point. Each energy is then a single point from a fresh start, with its total moment held at a whole number. Where a closed shell on a slab had orbitals that polarise easily, or a narrow gap, a start with opposed moments was tried too, and a triplet if that won, if the gap was narrow or, in r²SCAN+rVV10, if one atom had filled and empty levels close together. A molecule with a small gap was tried at other total moments. Other methods began from r²SCAN+rVV10's moments, and on a slab kept an open shell's total. The lowest state is given, and that search can miss a lower one. The values in HSE06-D3(BJ), rev-vdW-DF2 and RPBE are such single points on r²SCAN+rVV10's structures, and not those methods' own minima or saddles. RPBE has no dispersion term, so can put a state that dispersion binds, as it does a large adsorbed molecule, far too high. Short launches in RPBE start each run, seed its spins, and print the charges of r²SCAN+rVV10's orbitals, which they then hold still. Their energies and forces, of which VASP can warn, aren't used.", "search": "Paths were searched with the potential PET-MAD (PET-MAD-S 1.6, learned from r²SCAN without spin), with D3(BJ) added. From 16 choices of reacting atoms it relaxed 191 poses with the bonds half made, tried to climb from 32 of them to saddles, and drove the bonds from 20 other starts, and found 28 paths, repeats included. The choices were of these sorts: with the molecule's W brought to an O atom bonded to two Ga, and its F to a Zn atom bonded to three O; with the molecule's W brought to an O atom bonded to one Ga and one In, and its F to an In atom bonded to four O, across the bond between those; with the molecule's W brought to an O atom bonded to one Ga and one In, and its F to a Ga atom bonded to four O; with the molecule's W brought to an O atom bonded to two Ga, and its F to a Ga atom bonded to four O, across the bond between those; with the molecule's W brought to an O atom bonded to two Ga and one Zn, and its F to a Zn atom bonded to three O, across the bond between those; with the molecule's W brought to an O atom bonded to three Zn, and its F to a Zn atom bonded to three O, across the bond between those; with the molecule's W brought to an O atom bonded to one Ga and one In, and its F to a Ga atom bonded to four O, across the bond between those; with the molecule's W brought to an O atom bonded to one Ga, one In and one Zn, and its F to a Zn atom bonded to three O, across the bond between those. A second learned potential made 179 further searches for saddles and relaxed 200 poses of the adsorbed gas. 4 of the lowest paths were then tried in DFT. The record gives one that runs downhill from the gas if there is one, and otherwise the lowest, preferring those without side reactions. Each saddle has a negative curvature in DFT, and was followed down on both sides. A lower path, or another reaction altogether, may exist. Any barrier between the gas and the path's start wasn't searched for in DFT.", "zero_point_terms": "They are harmonic, from the vibrations of 14 atoms at and around the reacting bonds, with all the others held. Each is for r²SCAN+rVV10's own states, and needn't suit a method whose value is between others. DFT's are from central differences of 0.03 Å, which soften the turning of an X–H, so that a free H₂'s or HF's reads up to about 200i cm⁻¹. "}, "known_errors": ["This sort of step missed our check against measurements. Against 2 measured activation energies of water's and methanol's sticking on Si(001), with zero-point terms added, r²SCAN+rVV10 was off by 0.45 eV on average (123% of their mean size), and too low in each. On the same structures the error was 0.27 eV (74%) in HSE06-D3(BJ), 0.33 eV (92%) in rev-vdW-DF2, 0.15 eV (40%) in RPBE. An apparent activation energy of sticking is only a rough measure of the saddle's energy from the gas. No precursor was checked. These checks, and any counts of repeated searches, are from calculations in our DFT code, another code. On our DFT code's structures for 81 cases, VASP's barriers and energies differed from that code's by a mean 0.016 eV in r²SCAN+rVV10 (1.4% of their mean size), by 0.009 eV or less in HSE06-D3(BJ) and RPBE (under 1%), and by 0.031 eV in rev-vdW-DF2 (3%). In the 38 quickest of 64 cases that were repeated whole, r²SCAN+rVV10's values differed by a median 0.013 eV (1%). But three of those searches ended with another path or site, and had values up to fourfold, or 1.5 eV, apart.", "In 97 random steps of this kind, searched with one potential, a second search with twice the tries found a path more than 0.1 eV lower, or one with no barrier, in 16, where barriers averaged 0.9 eV. Three slower ones hadn't ended, and neither search can find a mechanism that wasn't among its routes.", "In our DFT code, a finer k-mesh moved barriers and reaction energies by under 0.01 eV on average (under 1%), and by 0.17 eV at most.", "Energies are electronic ones, extrapolated to no smearing, with no zero-point, thermal or entropy terms and no spin–orbit coupling. They hold for this slab and coverage, and the slab's size wasn't varied for this case."], "doubts": ["Some of these results are doubtful; see the notes after them."], "reacting_bonds": {"site_and_mechanism": "with the molecule's W brought to an O atom bonded to two Ga, and its F to a Zn atom bonded to three O", "bonds_to_form": ["W94–O66", "F95–Zn62"], "bonds_to_break": ["W94–F95"]}, "outcome": "One saddle was found on the path.", "values": [{"quantity": "barrier, with further reactions", "definition": "The energy of the saddle less that of the path's start. It isn't that of the equation as written, since other bonds have changed too (in the path's start, Ga83–F100 formed, and W94–F100 lengthened by over a fifth).", "eV": {"r²SCAN+rVV10": 0.21, "HSE06-D3(BJ)": 0.14, "rev-vdW-DF2": 0.16, "RPBE": 0.03}, "agreement": "The slab's 3 methods with dispersion span 0.07 eV, or 33% of r²SCAN+rVV10's value.", "zero_point_term_to_add_eV": {"r²SCAN+rVV10": -0.02}}, {"quantity": "saddle's energy from the gas", "definition": "The energy of the saddle less that of the reactants apart. It's negative where the saddle lies below the gas's level.", "eV": {"r²SCAN+rVV10": -2.25, "HSE06-D3(BJ)": -2.28, "rev-vdW-DF2": -1.73, "RPBE": -0.98}, "agreement": "The slab's 3 methods with dispersion agree on the sign, and span 0.55 eV, or 24% of r²SCAN+rVV10's value. RPBE, without dispersion, has the same sign as r²SCAN+rVV10.", "zero_point_term_to_add_eV": {"r²SCAN+rVV10": 0.03}}, {"quantity": "reverse barrier", "definition": "The energy of the saddle less that of the path's end.", "eV": {"r²SCAN+rVV10": 0.34, "HSE06-D3(BJ)": 0.35, "rev-vdW-DF2": 0.34, "RPBE": 0.12}, "agreement": "The slab's 3 methods with dispersion span 0.01 eV, or 3% of r²SCAN+rVV10's value.", "zero_point_term_to_add_eV": {"r²SCAN+rVV10": 0.01}}, {"quantity": "reaction energy", "definition": "The energy of the path's end less that of the reactants apart. It's negative where the step releases energy. The product is the minimum in which this path ends, and may not be the lowest.", "eV": {"r²SCAN+rVV10": -2.59, "HSE06-D3(BJ)": -2.63, "rev-vdW-DF2": -2.07, "RPBE": -1.11}, "agreement": "The slab's 3 methods with dispersion agree on the sign, and span 0.56 eV, or 22% of r²SCAN+rVV10's value. RPBE, without dispersion, has the same sign as r²SCAN+rVV10.", "zero_point_term_to_add_eV": {"r²SCAN+rVV10": 0.02}}, {"quantity": "reaction energy to the lowest product found", "definition": "The same equation's energy, to the lowest product of a separate search over sites and conformers, which a learned potential proposed and DFT relaxed. No path to that product was calculated. This case's series take this value. Its route or site, before it relaxed: with the molecule's W brought to an O atom bonded to one Ga and one In, and its F to an In atom bonded to four O, across the bond between those. In it In63 is bonded to O76, O68, F95, F99 and O72; O82 is bonded to W94; W94 is bonded to O82, F98, F100, F97, F99 and F96; F95 is bonded to Ga84 and In63.", "eV": {"r²SCAN+rVV10": -2.74, "HSE06-D3(BJ)": -2.8, "rev-vdW-DF2": -2.2, "RPBE": -1.44}, "agreement": "The slab's 3 methods with dispersion agree on the sign, and span 0.60 eV, or 22% of r²SCAN+rVV10's value. RPBE, without dispersion, has the same sign as r²SCAN+rVV10."}], "rate_constants": {"about": "log₁₀ of rates in s⁻¹ over one saddle at one site, by harmonic transition-state theory. Each takes its method's energies, and r²SCAN+rVV10's quantum vibrations of the atoms that the zero-point terms cover, with those under 50 cm⁻¹ raised to that. The spread is that of the methods with dispersion. It isn't the whole error, since tunnelling, other paths, anharmonic motion and the other atoms' entropy are left out. None is given where a barrier is too low for the theory, or from a molecule that the method binds by under 3kT. They haven't been checked against measurements, and aren't rates of growth or etching.", "tables": [{"of": "Backwards from the path's end over the saddle.", "rates": [{"celsius": 100, "log10_per_second": {"r²SCAN+rVV10": 7.3, "HSE06-D3(BJ)": 7.2, "rev-vdW-DF2": 7.4, "RPBE": 10.3}, "spread_in_decades": 0.2}, {"celsius": 200, "log10_per_second": {"r²SCAN+rVV10": 8.3, "HSE06-D3(BJ)": 8.2, "rev-vdW-DF2": 8.3, "RPBE": 10.6}, "spread_in_decades": 0.1}, {"celsius": 300, "log10_per_second": {"r²SCAN+rVV10": 9.0, "HSE06-D3(BJ)": 8.8, "rev-vdW-DF2": 9.0, "RPBE": 10.9}, "spread_in_decades": 0.2}, {"celsius": 400, "log10_per_second": {"r²SCAN+rVV10": 9.4, "HSE06-D3(BJ)": 9.3, "rev-vdW-DF2": 9.4, "RPBE": 11.0}, "spread_in_decades": 0.1}]}]}, "notes": ["HSE06-D3(BJ)'s exact exchange is on VASP's coarser grid (PRECFOCK = Fast). "], "states": {"about": "All of these are r²SCAN+rVV10's, unless a key names another method. An atom's number is its place in the cell, and a bonded neighbour is any atom within about 1.3 times the sum of the covalent radii, which at a saddle can be a mere contact. Energies count from the surface before the step, with any arriving gas far away. An imaginary wavenumber is from DFT's curvature along a direction that the optimiser's model gave, so its size is roughly a lower limit. A slab's gap and edges are those of the whole thin slab at its k-points, surface states and underside included, so they aren't the material's own. Where a molecule has no bound empty level, its LUMO is a state of its box. The dipole is the whole cell's, and is positive where its positive end is on top. Bader's charges are from VASP's smooth valence density, in basins that critic2 found, and in tests lay up to 0.23 e from those of our DFT code (about 6% of Si's, and 10% of H's). ", "in_order": [{"state": "the surface before the step", "is": "a minimum", "bonded_neighbours_Å": {"Zn62": "O74 1.87, O71 1.90, O80 1.94", "O66": "Ga81 1.82, Ga83 1.83"}, "bader_charges_e": {"Zn62": 1.25, "O66": -1.18}, "gap_eV": {"r²SCAN+rVV10": 1.92, "HSE06-D3(BJ)": 2.99}, "band_edges_from_the_vacuum_eV": {"r²SCAN+rVV10": {"highest_filled": -7.24, "lowest_empty": -5.32}, "HSE06-D3(BJ)": {"highest_filled": -8.02, "lowest_empty": -5.03}}, "dipole_e_Å": -1.21}, {"state": "the arriving gas", "is": "a molecule of WF₆", "lengths_Å": {"W94–F95": 1.84}, "bonded_neighbours_Å": {"W94": "F95 1.84, F96 1.84, F99 1.84, F98 1.84, F97 1.84, F100 1.84", "F95": "W94 1.84"}, "bader_charges_e": {"W94": 3.44, "F95": -0.57}, "homo_lumo_gap_eV": {"r²SCAN+rVV10": 5.91, "HSE06-D3(BJ)": 7.31}}, {"state": "the path's start", "is": "a minimum", "energy_eV": -2.46, "lengths_Å": {"W94–O66": 1.8, "F95–Zn62": 2.07, "W94–F95": 2.16}, "bonded_neighbours_Å": {"Zn62": "O74 1.90, O71 1.94, O80 2.00, F95 2.07", "O66": "W94 1.80, Ga81 1.86", "W94": "O66 1.80, F98 1.84, F96 1.85, F99 1.86, F97 1.86, F95 2.16, F100 2.25", "F95": "Zn62 2.07, W94 2.16, Ga83 2.38"}, "bader_charges_e": {"Zn62": 1.34, "O66": -1.04, "W94": 3.33, "F95": -0.76, "sum over the atoms from the gas": -0.46}, "gap_eV": {"r²SCAN+rVV10": 1.88, "HSE06-D3(BJ)": 2.95}, "dipole_e_Å": -1.63, "other_bonds_since_the_reactants": "Ga83–F95 and Ga83–F100 formed, and W94–F100 lengthened by over a fifth, and O66–Ga83 parted"}, {"state": "the saddle", "is": "a saddle", "energy_eV": -2.25, "lengths_Å": {"W94–O66": 1.78, "F95–Zn62": 2.03, "W94–F95": 2.9}, "angles_deg": {"F95–W94–O66": 69, "W94–F95–Zn62": 164}, "bonded_neighbours_Å": {"Zn62": "O74 1.90, O71 1.95, O80 2.02, F95 2.03", "O66": "W94 1.78, Ga81 1.88", "W94": "O66 1.78, F98 1.83, F96 1.85, F97 1.85, F99 1.85, F100 2.09", "F95": "Zn62 2.03, Ga83 2.08"}, "bader_charges_e": {"Zn62": 1.34, "O66": -1.03, "W94": 3.32, "F95": -0.78, "sum over the atoms from the gas": -0.47}, "gap_eV": {"r²SCAN+rVV10": 1.94, "HSE06-D3(BJ)": 3.01}, "dipole_e_Å": -1.29, "other_bonds_since_the_reactants": "Ga83–F95 and Ga83–F100 formed, and O66–Ga83 parted"}, {"state": "the path's end", "is": "a minimum", "energy_eV": -2.59, "lengths_Å": {"W94–O66": 1.78, "F95–Zn62": 2.05, "W94–F95": 3.87}, "bonded_neighbours_Å": {"Zn62": "O74 1.90, O71 1.95, O80 2.02, F95 2.05", "O66": "W94 1.78, Ga81 1.89", "W94": "O66 1.78, F98 1.81, F97 1.84, F96 1.86, F99 1.86, F100 2.02", "F95": "Ga83 2.00, Zn62 2.05"}, "bader_charges_e": {"Zn62": 1.33, "O66": -1.03, "W94": 3.33, "F95": -0.77, "sum over the atoms from the gas": -0.49}, "gap_eV": {"r²SCAN+rVV10": 1.75, "HSE06-D3(BJ)": 2.83}, "dipole_e_Å": -1.1, "other_bonds_since_the_reactants": "Ga83–F95 and Ga83–F100 formed, and O66–Ga83 parted"}]}, "structures": {"about": "Positions in Å of the reacting groups and the atoms that hold them, with the vacuum along +z. The slab is periodic in its plane, so two bonded atoms may be printed a cell apart. The minima and saddles are r²SCAN+rVV10's.", "the path's start": "Zn62 9.10 0.08 15.70; O66 7.65 -3.64 17.83; O71 7.30 0.00 14.98; O74 9.49 1.92 15.46; O80 10.41 -1.19 14.88; Ga81 8.41 -4.07 16.19; Ga83 6.63 -1.60 15.42; W94 7.45 -2.13 18.79; F95 8.39 -1.36 17.00; F96 5.72 -2.34 19.41; F97 9.23 -1.74 19.19; F98 7.70 -2.93 20.43; F99 7.16 -0.30 18.91; F100 5.98 -1.77 17.13", "the saddle": "Zn62 9.06 0.06 15.71; O66 7.34 -3.90 17.69; O71 7.26 0.03 14.97; O74 9.48 1.89 15.46; O80 10.40 -1.20 14.87; Ga81 8.41 -4.10 16.16; Ga83 6.72 -1.61 15.47; W94 6.57 -2.77 18.83; F95 8.21 -1.36 16.90; F96 4.84 -3.42 18.86; F97 8.20 -2.15 19.44; F98 6.64 -3.74 20.38; F99 5.99 -1.07 19.28; F100 5.76 -2.01 17.06", "the path's end": "Zn62 9.03 0.03 15.70; O66 7.04 -4.12 17.45; O71 7.21 0.04 15.00; O74 9.47 1.87 15.45; O80 10.39 -1.21 14.88; Ga81 8.38 -4.12 16.13; Ga83 6.72 -1.62 15.49; W94 5.33 -3.85 17.91; F95 8.15 -1.41 16.87; F96 4.74 -4.43 16.24; F97 5.74 -2.95 19.45; F98 5.03 -5.43 18.73; F99 3.58 -3.25 18.13; F100 5.51 -2.06 16.98"}, "notes_on_the_results": {"doubts": ["Off the path, the search met a minimum at -2.51 eV in r²SCAN+rVV10, in which bonds have already changed (Ga81–F99 formed, and W94–F99 lengthened by over a fifth). So there may be an easier way, and no value counts from it.", "By the path's start, Ga83–F100 formed, and W94–F100 lengthened by over a fifth too. The equation doesn't show that, and the energies include it.", "In the lowest product the gas's fragment has pulled O82 away from the atoms that held it. The equation doesn't show that, and the energies include it."]}, "run_times": ["search for the step's paths with the learned potential PET-MAD and D3(BJ) (100 atoms): 4,612 s on 16 vCPUs (AMD EPYC).", "first guesses at the step's saddles with the learned potential PET-MAD and D3(BJ) (100 atoms): 585 s on 16 vCPUs (AMD EPYC).", "searches for saddles and their ends with a learned potential, and not DFT, 3 runs (100 atoms): 30 to 435 s each on one shared H100.", "turning groups about their bonds, with no energies: 3 s on 4 vCPUs (AMD EPYC).", "relaxations with a learned potential, and not DFT, 2 runs (100 atoms): 36 to 80 s each on one shared H100.", "checks of the proposed structures with the learned potential PET-MAD and D3(BJ), 2 runs (100 atoms): 19 to 2,965 s each on 8 vCPUs (AMD EPYC).", "r²SCAN+rVV10 relaxation in VASP, with the learned potential PET-MAD choosing the steps, 7 runs (93 to 100 atoms): 1,138 to 2,830 s each on 32 vCPUs (AMD EPYC, Intel Xeon).", "r²SCAN+rVV10 single point in VASP, after a rough start in RPBE, 10 runs (93 to 100 atoms): 540 to 1,415 s each on 32 vCPUs (AMD EPYC, Intel Xeon).", "r²SCAN+rVV10 relaxation of a molecule in VASP, with the learned potential PET-MAD choosing the steps (7 atoms): 1,359 s on 8 vCPUs (AMD EPYC).", "r²SCAN+rVV10 single point of a molecule in VASP, after a rough start in RPBE (7 atoms): 162 s on 8 vCPUs (AMD EPYC).", "r²SCAN+rVV10 search for saddles and their ends in VASP, with the learned potential PET-MAD choosing the steps (100 atoms): 14,659 s on 32 vCPUs (AMD EPYC).", "search for the lowest product with the learned potential PET-MAD and D3(BJ) (100 atoms): 486 s on 16 vCPUs (AMD EPYC).", "rev-vdW-DF2 single point in VASP, after a rough start in RPBE, 6 runs (93 to 100 atoms): 742 to 2,172 s each on 16 vCPUs (AMD EPYC, Intel Xeon).", "RPBE single point in VASP, after a rough start in RPBE, 6 runs (93 to 100 atoms): 492 to 1,570 s each on 16 vCPUs (AMD EPYC, Intel Xeon).", "HSE06-D3(BJ) single point in VASP, after a rough start in RPBE, 6 runs (93 to 100 atoms): 1,289 to 3,930 s each on 32 vCPUs (AMD EPYC, Intel Xeon).", "rev-vdW-DF2 single point of a molecule in VASP, after a rough start in RPBE (7 atoms): 128 s on 8 vCPUs (AMD EPYC).", "RPBE single point of a molecule in VASP, after a rough start in RPBE (7 atoms): 72 s on 8 vCPUs (AMD EPYC).", "HSE06-D3(BJ) single point of a molecule in VASP, after a rough start in RPBE (7 atoms): 55 s on 8 vCPUs (AMD EPYC).", "r²SCAN+rVV10 force constants by finite differences in VASP, 5 runs (93 to 100 atoms): 4,819 to 18,679 s each on 32 vCPUs (AMD EPYC, Intel Xeon).", "r²SCAN+rVV10 force constants by finite differences in VASP (7 atoms): 1,571 s on 8 vCPUs (AMD EPYC)."]}